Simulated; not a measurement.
{"formula": "YB2C", "space_group": "Pbam", "property": "vacancy", "of": {"defect": "Y vacancy", "charge": 0}, "method": {"name": "r²SCAN supercell, relaxed in a fixed cell", "program": "dft", "known_error": "In 25 pure metals the vacancy's energy was 0.3 eV from the measured one on average and up to 1.1 eV off; no alloy or metallic compound was checked, and of magnetic compounds only two oxides, whose O vacancies were 0.3 and 0.9 eV too high."}, "notes": ["It is in a supercell of 64 atoms that repeats every 9.6 Å.", "Its cell was run without spin, so no moment was looked for.", "In the compound the chemical potential of Y is at most its element's, and wherever it is lower, the vacancy costs less by as much."], "values": {"formation_energy_with_its_atom_put_in_its_element_eV": 4.04, "the_same_with_no_atom_moved_eV": 4.4, "element_as": "hcp Y (space group P6_3/mmc, ferromagnetic in r²SCAN, unlike the real metal; the moments lower that metal by about 40 meV per Y atom)", "change_of_net_moment_muB": null}, "structure": {"cell": {"a": 6.728, "b": 6.84, "c": 3.74}, "sites": [["Y", "4g", 0.1877, 0.1931, 0], ["B", "4h", 0.0971, 0.9056, 0.5], ["B", "4h", 0.152, 0.4672, 0.5], ["C", "4h", 0.0418, 0.6773, 0.5]], "relaxed_in": "r²SCAN", "starting_structure": "a calculated one from the Materials Cloud three-dimensional crystals database, as copied in the data set Massive Atomic Diversity"}, "ground_state": {"method": "r²SCAN", "program": "dft", "energy_above_hull_meV_per_atom": 0, "magnetic_order": "none"}, "notes_on_the_results": {"notes": ["Relaxing moves the nearest atoms: 4 C by 0.08 Å outwards; 10 B by under 0.01 Å on average.", "A learned potential (PET-OMat) gave DFT its first guess, and found no other low minimum by pushing the atoms around this vacancy."]}, "run_times": {"this_property": ["The learned potential PET-OMat, relaxations of a supercell with a vacancy (63 atoms, 1 defect position): 33 s on 16 vCPUs (AMD EPYC).", "r²SCAN relaxation in a fixed cell, 2 runs (3×3×3 k-mesh, 5 steps): 22 s (64 atoms) and 24 s (63 atoms) on 16 vCPUs (AMD EPYC).", "r²SCAN single point, 3 runs: from 11 s (16 atoms, 864 k-points) to 86 s (63 atoms, 6×6×6 k-mesh) on 16 vCPUs (AMD EPYC), summing to 1.9 min.", "r²SCAN single point (16 atoms, 108 k-points): 9 s on 4 vCPUs (AMD EPYC).", "Together these used 52 vCPU-minutes.", "Its runs, timed or not, include those on the perfect crystal, but not any shared ones behind its element's energy."]}}